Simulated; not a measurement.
{"formula": "GdCoGa5", "space_group": "P4/mmm", "property": "relaxed structure and formation energy", "method": {"name": "r²SCAN", "program": "dft", "known_error": "On alloys and other crystals with few anions or none in our tests, it missed measured formation enthalpies by 0.05 eV per atom and volumes by 1.5% on average. Its competing phases and elements may have used one too. Put on one zero, their energies agreed within 0.13 meV per atom in nine of ten, but about one magnetic run in fifty ended in another state."}, "notes": ["A learned potential took the relaxation's first steps, and DFT finished it. No distortion of lower symmetry was looked for, except any that an order of spins or orbitals brings, so the crystal may be unstable against one.", "The hull is built from a list of measured and predicted phases of these elements, in the same method. Most of those were relaxed by a learned potential and then loosely by DFT, which in a few left the potential's cell as it was.", "In our tests the cohesive energies of 22 transition metals missed by 0.4 eV per atom on average, and a compound carries its elements' errors in proportion.", "The states at the Fermi level are averaged over about 0.1 eV.", "A label such as Ga1 counts that element's sites, in the structure's order.", "Our list of phases has no other structure of this formula, so none was compared.", "r²SCAN puts the magnetic metals Cr, Fe and Co too low in energy beside many of their compounds, so one that has been made can seem unstable, most of all where that element is among its competing phases. In our tests, the formation energies of CoSb, Co₂P, Zr₂Co, HfCo₂, FeGe, FeSi and Cr₃Si lay about 0.1 to 0.2 eV per atom above measured ones, but those of Pt's alloys with Cr or Fe (CrPt₃, FePt, FePt₃ and Fe₃Pt) lay about as far below.", "r²SCAN can choose the wrong magnetic order in a metal."], "values": {"formation_energy_eV_per_atom": -0.437, "energy_above_hull_meV_per_atom": 0, "cohesive_energy_eV_per_atom": 3.71, "band_gap_eV": 0.0, "states_at_fermi_level_per_eV_per_atom": 0.27, "unenhanced_sommerfeld_coefficient_mJ_per_K2_per_mol_of_atoms": 0.63, "density_g_per_cm3": 7.83, "volume_Å3_per_atom": 17.1, "magnetic_order": "antiferromagnetic", "kind_of_order_is_decided_in_this_method": true, "net_moment_μB_per_formula_unit": 0.0, "dimensions_of_bonding": 3, "is_polar": false, "nearest_neighbours_Å": {"Co–Ga": 2.45, "Gd–Ga": 2.97}, "neighbours": {"Gd": "12 Ga (4 at 2.97 and 8 at 2.99 Å)", "Co": "8 Ga at 2.45 Å [cube]", "Ga1": "4 Gd at 2.97 Å and 8 Ga at 2.99 Å [cuboctahedron]", "Ga2": "2 Co at 2.45 Å, 7 Ga (1 at 2.54, 4 at 2.97 and 2 at 2.99 Å) and 2 Gd at 2.99 Å"}, "shortest_distances_of_other_pairs_Å": {"Gd–Co": 3.39}, "lowest_mixture_of_other_formulas": [{"formula": "Gd4Co3Ga16", "space_group": "P4/mmm", "share_of_atoms": 0.773, "formation_energy_eV_per_atom": -0.499, "structure_is_from": "the Materials Project"}, {"formula": "CoGa3", "space_group": "P4_2/mnm", "share_of_atoms": 0.168, "formation_energy_eV_per_atom": -0.187, "structure_is_from": "the Materials Project"}, {"formula": "GdGa6", "space_group": "P4/nbm", "share_of_atoms": 0.059, "formation_energy_eV_per_atom": -0.344, "structure_is_from": "the Materials Project"}], "energy_above_that_mixture_meV_per_atom": 0}, "structure": {"cell": {"a": 4.2, "c": 6.785}, "sites": [["Gd", "1a", 0, 0, 0], ["Co", "1b", 0, 0, 0.5], ["Ga", "1c", 0.5, 0.5, 0], ["Ga", "4i", 0, 0.5, 0.3129]], "relaxed_in": "r²SCAN", "before_relaxation": {"source": "a calculated one from the Open Quantum Materials Database", "space_group": "P4/mmm", "cell": {"a": 4.217, "c": 6.813}, "sites": [["Gd", "1a", 0, 0, 0], ["Co", "1b", 0, 0, 0.5], ["Ga", "1c", 0.5, 0.5, 0], ["Ga", "4i", 0, 0.5, 0.3102]]}}, "notes_on_the_results": {"notes": ["The formation energy is relative to ferromagnetic hcp Gd, ferromagnetic fcc Co (lower in r²SCAN than its usual form) and α-Ga.", "The relaxed crystal is itself among the listed phases, one built by analogy with a form of TbCoGa₅.", "Its electrons could fill whole bands, but these overlap the next by at least 1.66 eV."]}, "run_times": {"relaxation_and_ground_state": ["r²SCAN single point, 9 runs (spin-polarised): from 11 s (7 atoms, 72 k-points) to 27 s (14 atoms, 196 k-points, light settings) on 4 vCPUs, summing to 2.7 min.", "r²SCAN single point, 3 runs (14 atoms, spin-polarised): from 13 s (192 k-points, light settings) to 18 s (360 k-points) on 16 vCPUs (AMD EPYC), summing to 49 s.", "r²SCAN relaxation (7 atoms, 300 k-points, spin-polarised, 5 steps): 36 s on 4 vCPUs (Intel Xeon Platinum 8488C).", "r²SCAN relaxation (14 atoms, 360 k-points, spin-polarised, 4 steps): 4 s on one H100 GPU.", "r²SCAN single point with band energies (14 atoms, 360 k-points, bands at 166 k-points, spin-polarised): 38 s on 16 vCPUs (AMD EPYC).", "Together these used 37 vCPU-minutes and 4 s of an H100."]}}